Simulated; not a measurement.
{"molecule": "ZrO(OH)2", "what": "The cross section and rate for the ionisation of dihydroxooxozirconium by electrons, with its polarisability, in the gas", "formula": "H2O3Zr", "ligands": {"OH": "hydroxo"}, "about": "Each species is calculated as one molecule in vacuum, in its lowest form found. Molecules are chosen to fill series, and some have never been made.", "series": ["The ions of MO(OH)2, in the gas", "The ions of Zr(O)X2, in the gas", "The ions of ZrO(OH)ₙ, in the gas"], "method": {"structure": "The lowest form found of the neutral, a singlet, from starts that the learned potential OrbMol-v2 proposed. It was relaxed in ωB97X-D3(BJ), in PySCF.", "cross_section": "The binary-encounter-Bethe (BEB) model of Kim and Rudd (Phys. Rev. A 50, 3954), a formula with no fitted constant, on the binding and kinetic energies of Hartree–Fock orbitals from PySCF 2.15.1. Those are in def2-TZVP. The level with the largest share (98%) of the orbital that ωB97X-D3(BJ)'s ion lacks is moved to ωB97M-V's vertical ionisation energy, as is any that lies above that, and the others keep Hartree–Fock's energies, which are often too deep. The rates depend strongly on those levels, so they're rougher than the peak. It's the total over all the ions that a collision gives, but leaves out excitation followed by autoionisation. Orbitals of like energies are listed together. Atoms beyond Ne have that basis uncontracted, and SBKJC core potentials, after Huo and Kim (Chem. Phys. Lett. 319, 576). Ionisation from those cores is left out.", "on_G₀W₀'s_levels": "The same sum, on ωB97X-D3(BJ)'s orbitals in that basis, with their binding energies from PySCF's G₀W₀ (density-fitted, by analytic continuation), and with no level moved. Each estimates a band of the photoelectron spectrum, without spin–orbit coupling, though beyond about 20 eV a real band often breaks up into satellites. Levels that DFT puts deeper than 40 eV only keep DFT's energies, and are marked so. A level's make-up is Löwdin's, in the free atoms' orbitals.", "dipole_and_polarisability": "ωB97M-V without its VV10 term, in PySCF, with all electrons in x2c-TZVPPall and diffuse functions. The polarisability is the electronic part alone, from the dipole in small static fields."}, "checks_against_measurements": ["On 1 measured peak cross section of a transition metal's compound, BEB on Hartree–Fock's levels is off by 0.30 Å² (2.0%), but that is too few to judge. BEB on G₀W₀'s levels is off by 9.7%.", "The rates, and the cross sections away from the peak, aren't checked.", "On 23 measured first photoelectron bands of transition metals' compounds (mostly closed shells), G₀W₀ is off by a mean of 0.25 eV (2.6%) and at most 0.7 eV, which passes the limit of 5% that was set beforehand. Their deeper levels aren't checked.", "On 16 measured polarisabilities (of hydrides, halides, three metallocenes and OsO4), ωB97M-V is off by a mean of 0.31 Å³ (3.6%), which passes the limit of 6% that was set beforehand, as do its trends. It had no case like this one, so this counts as unchecked."], "vertical_ionisation_energy_eV": {"ωB97M-V": 10.51, "PBE0-D3(BJ)": 10.34, "r²SCAN-D4": 10.12, "B2GP-PLYP-D3(BJ)": 10.72, "CCSD(T)": 10.67}, "Hartree–Fock_orbitals_[binding_eV,kinetic_eV,electrons]": [[12.0, 53.2, 4], [12.2, 64.4, 2, "moved to the ionisation energy"], [13.2, 60.1, 2], [13.6, 54.9, 4], [14.4, 55.0, 2], [18.1, 53.6, 4], [30.5, 79.7, 2], [34.6, 73.5, 4], [42.1, 41.6, 4], [43.2, 42.0, 2], [69.2, 27.5, 2], [558.5, 794.5, 6]], "BEB_cross_section_Å²": {"12 eV": 0.114, "15 eV": 0.957, "20 eV": 2.79, "30 eV": 5.49, "50 eV": 8.01, "70 eV": 8.92, "100 eV": 9.12, "200 eV": 7.79, "500 eV": 4.86, "1000 eV": 3.01}, "its_peak": {"eV": 92, "Å²": 9.14}, "BEB_rate_coefficient_for_Maxwellian_electrons_m³_per_s": {"kT = 2 eV": {"value": 1.3e-16, "with_the_methods'_highest_and_lowest_ionisation_energies": [1.3e-16, 1.5e-16]}, "kT = 3 eV": {"value": 1.3e-15, "with_the_methods'_highest_and_lowest_ionisation_energies": [1.3e-15, 1.4e-15]}, "kT = 5 eV": {"value": 9.7e-15, "with_the_methods'_highest_and_lowest_ionisation_energies": [9.5e-15, 1e-14]}, "kT = 10 eV": {"value": 5.5e-14, "with_the_methods'_highest_and_lowest_ionisation_energies": [5.4e-14, 5.6e-14]}}, "on_G₀W₀'s_levels": {"G₀W₀_levels_[binding_eV,kinetic_eV,electrons,make-up]": [[10.6, 65.8, 2, "85% O 2p"], [10.9, 55.4, 4, "84% O 2p"], [11.5, 61.7, 2, "98% O 2p"], [12.1, 55.0, 4, "84% O 2p"], [12.7, 54.9, 2, "80% O 2p"], [16.5, 55.3, 4, "70% O 2p"], [25.5, 82.2, 2, "78% O 2s"], [30.0, 74.6, 4, "72% O 2s"], [37.7, 41.0, 6, "92% Zr 4p"], [60.7, 27.6, 2, "97% Zr 4s", "DFT's"], [522.1, 793.9, 6, "100% O 1s", "DFT's"]], "BEB_cross_section_Å²": {"12 eV": 0.296, "15 eV": 1.66, "20 eV": 3.86, "30 eV": 6.83, "50 eV": 9.63, "70 eV": 10.5, "100 eV": 10.6, "200 eV": 8.95, "500 eV": 5.51, "1000 eV": 3.41}, "its_peak": {"eV": 87, "Å²": 10.7}, "BEB_rate_coefficient_for_Maxwellian_electrons_m³_per_s": {"kT = 2 eV": 2.3e-16, "kT = 3 eV": 2e-15, "kT = 5 eV": 1.4e-14, "kT = 10 eV": 7e-14}, "agreement": "Its first level, at 10.62 eV, is 1% above ωB97M-V's vertical ionisation energy. Its peak is 17% above that on Hartree–Fock's levels, and its rate at kT = 3 eV is 56% above theirs."}, "in_ωB97M-V": {"dipole_moment_D": 2.64, "mean_polarisability_Å³": 7.1}, "atoms_in_ωB97X-D3(BJ)_Å": "Zr 0.000 0.000 0.000; O 0.030 -1.460 0.959; O 1.251 0.045 -1.530; H 1.936 -0.472 -1.950; O -0.439 1.664 0.973; H -0.638 1.991 1.849", "run_times": ["ωB97X-D3(BJ) relaxations of a neutral species, with its vibrations, and its single points in four functionals and with spin–orbit coupling, and its ions at that structure, its Hartree–Fock orbitals and its dipole in small fields, in PySCF (6 atoms): 432 s on 4 vCPUs (Intel Xeon).", "ωB97X-D3(BJ) single points of a neutral and its cation, with the neutral's Hartree–Fock orbitals and G0W0 levels, in PySCF (6 atoms): 21 s on 4 vCPUs (Intel Xeon)."]}